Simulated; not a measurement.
{"formula": "Cr2NiPd6", "space_group": "Fmmm", "property": "orbital make-up of the electronic states", "method": {"name": "r²SCAN, with Löwdin's projections of the states", "program": "our DFT code", "known_error": "In our tests on 61 crystals, our DFT code and VASP agreed within 0.05 eV on a centre and 1 point on a share nine times in ten, but another choice of orbitals often changes a share by 10 to 60% of itself, and typically moves a centre by 0.1 eV, or by 0.3 for an early metal's d and 0.7 for a metal's p."}, "notes": ["Our DFT code projects the states on free atoms' orbitals, made orthogonal by Löwdin's method, and our own script averages over energy, so counts and shares are approximate.", "A shell's centre is the mean energy of the middle 80% of its filled states, over all its element's atoms, and its marks are the means around their 10% and 90% points. Its count includes its share of the bonds, so a formally empty shell has one too.", "Energies are from the Fermi level, and states are counted down to −12 eV, or −17 for Cr 3d. A shell may have gaps between its marks, so its centre is a mean and needn't be a level. Weight in a distant band can pull a mark far out, and the centre too.", "Densities of states are of both spins, and are converged to about 5%, except beside narrow peaks and in dips. Those at the Fermi level are averaged over about 0.1 eV, so beside a steep edge they take in its tail.", "The rest of the states lies in shells that aren't named, such as most elements' outer s, or in no orbital, as between the atoms. Most metals' empty p shells aren't projected on, so their neighbours' counts and shares take in part of that weight.", "The remaining notes are on the crystal's structure and ground state.", "r²SCAN puts the magnetic metals Cr, Fe and Co too low in energy beside many of their compounds, so one that has been made can seem unstable, most of all where that element is among its competing phases.", "r²SCAN can give a metal moments that are too large, or that the real one lacks, and can choose the wrong order."], "structure": {"cell": {"a": 3.879, "b": 11.299, "c": 11.669}, "sites": [["Cr", "8i", 0, 0, 0.3358], ["Ni", "4a", 0, 0, 0], ["Pd", "8h", 0, 0.3412, 0], ["Pd", "16m", 0, 0.1592, 0.1661]], "relaxed_in": "r²SCAN", "starting_structure": "a calculated one from the Alexandria database"}, "values": {"filled_shells": {"Cr 3d": {"electrons_per_atom": 4.8, "centre_eV": -1.98, "lower_mark_eV": -4.4, "upper_mark_eV": -0.4}, "Ni 3d": {"electrons_per_atom": 8.7, "centre_eV": -1.83, "lower_mark_eV": -3.9, "upper_mark_eV": -0.5}, "Pd 4d": {"electrons_per_atom": 9.3, "centre_eV": -3.0, "lower_mark_eV": -4.9, "upper_mark_eV": -1.0}}, "states_at_the_fermi_level_per_eV_per_atom": 0.88, "mean_states_per_eV_per_atom_in_ranges_from_the_fermi_level": {"−1.5 to 0 eV": 1.47, "−0.3 to 0 eV": 1.0, "0 to 0.3 eV": 0.85, "0 to 1.5 eV": 0.5}, "shares_at_the_fermi_level_percent": {"Pd 4d": 47, "Cr 3d": 26, "Ni 3d": 16, "the rest": 10}, "states_at_the_fermi_level_per_eV_per_atom_of_its_element": {"Cr 3d": 1.03, "Ni 3d": 1.29, "Pd 4d": 0.62}}, "ground_state": {"method": "r²SCAN", "program": "our DFT code", "energy_above_hull_meV_per_atom": 33, "magnetic_order": "antiferromagnetic"}, "notes_on_the_results": {"notes": ["Within 1.5 eV of the Fermi level the density of states, per eV and atom and averaged over about 0.1 eV, is highest (2.01) at −1.15 eV. Within 1.5 eV of the Fermi level it is lowest (0.29) at +1.40 eV."]}, "run_times": {"this_property": ["Our DFT code, r²SCAN single point with density of states (18 atoms, 300 k-points, 1,944-point k-mesh for the density of states, spin-polarised): 2.5 min on 16 vCPUs (AMD EPYC)."]}}